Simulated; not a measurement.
{"formula": "Rh2InGa2", "space_group": "P4/mbm", "property": "orbital make-up of the electronic states", "method": {"name": "r²SCAN, with Löwdin's projections of the states", "program": "our DFT code", "known_error": "In our tests on 61 crystals, our DFT code and VASP agreed within 0.05 eV on a centre and 1 point on a share nine times in ten, but another choice of orbitals often changes a share by 10 to 60% of itself, and typically moves a centre by 0.1 eV, or by 0.3 for an early metal's d and 0.7 for a metal's p."}, "notes": ["Our DFT code projects the states on free atoms' orbitals, made orthogonal by Löwdin's method, and our own script averages over energy, so counts and shares are approximate.", "A shell's centre is the mean energy of the middle 80% of its filled states, over all its element's atoms, and its marks are the means around their 10% and 90% points. Its count includes its share of the bonds, so a formally empty shell has one too.", "Energies are from the Fermi level, and states are counted down to −12 eV, or −17 for In 5s, In 5p, Ga 4s and Ga 4p. A shell may have gaps between its marks, so its centre is a mean and needn't be a level. Weight in a distant band can pull a mark far out, and the centre too.", "Densities of states are of both spins, and are converged to about 5%, except beside narrow peaks and in dips. Those at the Fermi level are averaged over about 0.1 eV, so beside a steep edge they take in its tail.", "The rest of the states lies in shells that aren't named, such as most elements' outer s, or in no orbital, as between the atoms. Most metals' empty p shells aren't projected on, so their neighbours' counts and shares take in part of that weight.", "These states are calculated without spin–orbit coupling, which would split In 5p."], "values": {"filled_shells": {"Rh 4d": {"electrons_per_atom": 8.4, "centre_eV": -2.87, "lower_mark_eV": -5.1, "upper_mark_eV": -1.3}, "In 5s": {"electrons_per_atom": 1.1, "centre_eV": -6.0, "lower_mark_eV": -9.7, "upper_mark_eV": -1.8}, "In 5p": {"electrons_per_atom": 1.8, "centre_eV": -4.73, "lower_mark_eV": -9.0, "upper_mark_eV": -1.1}, "Ga 4s": {"electrons_per_atom": 1.0, "centre_eV": -7.44, "lower_mark_eV": -9.9, "upper_mark_eV": -3.8}, "Ga 4p": {"electrons_per_atom": 2.0, "centre_eV": -4.23, "lower_mark_eV": -8.4, "upper_mark_eV": -1.2}}, "states_at_the_fermi_level_per_eV_per_atom": 0.26, "mean_states_per_eV_per_atom_in_ranges_from_the_fermi_level": {"−1.5 to 0 eV": 0.38, "−0.3 to 0 eV": 0.26, "0 to 0.3 eV": 0.31, "0 to 1.5 eV": 0.37}, "shares_at_the_fermi_level_percent": {"Rh 4d": 51, "Ga 4p": 21, "In 5p": 15, "In 5s": 5, "Ga 4s": 5, "the rest": 4}, "states_at_the_fermi_level_per_eV_per_atom_of_its_element": {"Rh 4d": 0.33, "In 5s": 0.064, "In 5p": 0.19, "Ga 4s": 0.029, "Ga 4p": 0.13}}, "structure": {"cell": {"a": 7.219, "c": 3.005}, "sites": [["Rh", "4g", 0.1523, 0.6523, 0], ["In", "2a", 0, 0, 0], ["Ga", "4h", 0.3574, 0.8574, 0.5]], "relaxed_in": "r²SCAN", "starting_structure": "a calculated one from the Alexandria database"}, "ground_state": {"method": "r²SCAN", "program": "our DFT code", "energy_above_hull_meV_per_atom": 89, "magnetic_order": "none"}, "notes_on_the_results": {"notes": ["Within 1.5 eV of the Fermi level the density of states, per eV and atom and averaged over about 0.1 eV, is highest (0.54) at the lower end of that range. Within 1.5 eV of the Fermi level it is lowest (0.26) at the Fermi level."]}, "run_times": {"this_property": ["Our DFT code, r²SCAN single point with density of states (10 atoms, 300 k-points, 1,782-point k-mesh for the density of states): 18 s on 16 vCPUs (AMD EPYC)."]}}